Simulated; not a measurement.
{"material": "Mo₀.₅W₀.₅Se₂ on MoTe₂", "family": "stacked monolayers of transition-metal dichalcogenides", "design": {"first": "MoTe2", "second": "Mo0.5W0.5Se2"}, "what": "The band offsets of one monolayer on another. The barrier for an electron is the second sheet's conduction edge less the first's, and for a hole the first's valence edge less the second's. Where a sheet's two faces are of different elements, the one named last faces the other sheet. A polar sheet's free structure may be given either way up. No sheet's stability was tested. Structures are Cartesian, in Å.", "method": "Each free sheet is relaxed in r²SCAN+rVV10 within its structure type, after a rough relaxation in PBEsol. Its band edges against the vacuum are HSE06's, with r²SCAN's shift by spin–orbit coupling. A slightly strained common cell, relaxed in r²SCAN+rVV10, adds the dipole that joining makes. It stands for a twisted or incommensurate stack, on which the spacing and binding depend. The sheets' mixing of states and screening of each other are left out, as are excitons, and an alloy is one ordered cell. All is in VASP, without spin polarisation.", "check_against_measurements": {"summary": "Five measured barriers for electrons, all between dichalcogenides of Mo, W or Pt, were missed by 0.07 eV on average, and the difference between two that share a sheet by 0.13 eV, against 0.29 for predicting no change. Three are differences of excitons' energies that neglect their binding, so are probably too small (Baranowski 2017, Catanzaro 2023, Zhao 2024), one is converted from a valence offset (Li 2021, with Goryca 2019's gaps), and the only one from tunnelling spectra was missed by 0.26 eV (Zhang 2025). No polar sheet, no sheet of Zr, Hf or Pd, and no gap or binding energy was checked.", "properties": {"barrier for electrons": {"bar": "missed, with only five measured junctions and four independent changes, where it asks for six of each (their error in a change was 0.13 eV, against 0.29 for predicting none)", "least_change_taken_as_resolved": "0.3 eV"}}, "failed": {"barrier for holes": "an error in a change of 1.12 eV, against a bar of 0.35 and 1.07 for predicting no change, mostly through three doubtful measurements among nine"}}, "caution": "Some of these results are doubtful; see the notes after them.", "first": {"name": "MoTe2", "formula": "MoTe2", "structure_type": "trigonal prisms, like MoS₂", "edges_against_the_facing_vacuum_eV": {"r2SCAN": {"valence": -5.036, "conduction": -3.867}, "HSE06": {"valence": -5.216, "conduction": -3.713}, "HSE06_with_spin_orbit_shift": {"valence": -5.084, "conduction": -3.716}}, "edges_in_this_cell's_zone": ["K", "K"], "gap_eV": 1.367, "least_direct_gap_eV": 1.367, "vacuum_rise_from_far_to_facing_side_eV": 0.0, "before_relaxing": {"symbols": ["Te", "Mo", "Te"], "cell": [[3.5894, 0.0, 0.0], [-1.7947, 3.108512, 0.0], [0.0, 0.0, 17.58497]], "positions": [[0.0, 2.072341, 7.0], [0.0, 0.0, 8.792485], [0.0, 2.072341, 10.58497]]}, "relaxed": {"symbols": ["Te", "Mo", "Te"], "cell": [[3.542262, 0.0, 0.0], [-1.771131, 3.067689, 0.0], [0.0, 0.0, 17.591053]], "positions": [[-0.0, 2.045126, 7.0], [-0.0, 0.0, 8.795526], [-0.0, 2.045126, 10.591053]]}}, "second": {"name": "Mo0.5W0.5Se2", "formula": "MoWSe4", "structure_type": "trigonal prisms, with the metals ordered in a 2×2 cell", "edges_against_the_facing_vacuum_eV": {"r2SCAN": {"valence": -5.431, "conduction": -3.841}, "HSE06": {"valence": -5.625, "conduction": -3.689}, "HSE06_with_spin_orbit_shift": {"valence": -5.459, "conduction": -3.7}}, "edges_in_this_cell's_zone": ["K", "K"], "gap_eV": 1.759, "least_direct_gap_eV": 1.759, "vacuum_rise_from_far_to_facing_side_eV": -0.0, "before_relaxing": {"symbols": ["Se", "Mo", "Se", "Se", "Mo", "Se", "Se", "W", "Se", "Se", "W", "Se"], "cell": [[6.7072, 0.0, 0.0], [-3.3536, 5.808606, 0.0], [0.0, 0.0, 17.349461]], "positions": [[-0.0, 1.936202, 7.0], [0.0, 0.0, 8.674731], [-0.0, 1.936202, 10.349461], [-1.6768, 4.840505, 7.0], [-1.6768, 2.904303, 8.674731], [-1.6768, 4.840505, 10.349461], [3.3536, 1.936202, 7.0], [3.3536, 0.0, 8.674731], [3.3536, 1.936202, 10.349461], [1.6768, 4.840505, 7.0], [1.6768, 2.904303, 8.674731], [1.6768, 4.840505, 10.349461]]}, "relaxed": {"symbols": ["Se", "Mo", "Se", "Se", "Mo", "Se", "Se", "W", "Se", "Se", "W", "Se"], "cell": [[6.614551, 0.000337, 0.0], [-3.306984, 5.727864, 0.0], [0.0, 0.0, 17.327171]], "positions": [[0.001063, 1.909902, 7.0], [0.004813, 0.002779, 8.663585], [0.001063, 1.909902, 10.327171], [-1.652429, 4.773834, 7.0], [-1.648679, 2.866711, 8.663585], [-1.652429, 4.773834, 10.327171], [3.306635, 1.909087, 7.002465], [-0.004978, 5.72499, 8.663585], [3.306635, 1.909087, 10.324706], [1.653143, 4.773019, 7.002465], [1.648514, 2.861058, 8.663585], [1.653143, 4.773019, 10.324706]]}}, "alignment": "type I, with both carriers lowest in MoTe₂", "barriers_from_first_into_second_eV": {"electron": 0.06, "hole": 0.331}, "stack": {"principal_strains": [[0.0181, 0.018], [-0.0171, -0.0171]], "spacing_A": 3.725, "rigid_binding_meV_per_A2": 17.2, "rise_of_second_sheet_by_the_dipole_eV": 0.044, "before_relaxing": {"symbols": ["Te", "Mo", "Te", "Te", "Mo", "Te", "Te", "Mo", "Te", "Te", "Mo", "Te", "Te", "Mo", "Te", "Te", "Mo", "Te", "Te", "Mo", "Te", "Te", "Mo", "Te", "Te", "Mo", "Te", "Te", "Mo", "Te", "Te", "Mo", "Te", "Te", "Mo", "Te", "Te", "Mo", "Te", "Se", "Mo", "Se", "Se", "Mo", "Se", "Se", "W", "Se", "Se", "W", "Se", "Se", "Mo", "Se", "Se", "Mo", "Se", "Se", "W", "Se", "Se", "W", "Se", "Se", "Mo", "Se", "Se", "Mo", "Se", "Se", "W", "Se", "Se", "W", "Se", "Se", "Mo", "Se", "Se", "Mo", "Se", "Se", "W", "Se", "Se", "W", "Se"], "cell": [[13.002465, 0.0, 0.0], [-6.500639, 11.260123, 0.0], [0.0, 0.0, 24.347224]], "positions": [[-1.499813, 8.950354, 7.0], [-3.000021, 10.393959, 8.795526], [-1.499813, 8.950354, 10.591053], [2.000805, 8.084191, 7.0], [0.500597, 9.527796, 8.795526], [2.000805, 8.084191, 10.591053], [5.501423, 7.218027, 7.0], [4.001215, 8.661633, 8.795526], [5.501423, 7.218027, 10.591053], [9.002041, 6.351864, 7.0], [7.501833, 7.79547, 8.795526], [9.002041, 6.351864, 10.591053], [-0.499806, 5.485701, 7.0], [-2.000014, 6.929306, 8.795526], [-0.499806, 5.485701, 10.591053], [3.000812, 4.619538, 7.0], [1.500604, 6.063143, 8.795526], [3.000812, 4.619538, 10.591053], [6.50143, 3.753374, 7.0], [5.001222, 5.19698, 8.795526], [6.50143, 3.753374, 10.591053], [10.002049, 2.887211, 7.0], [8.50184, 4.330816, 8.795526], [10.002049, 2.887211, 10.591053], [0.500201, 2.021048, 7.0], [-1.000007, 3.464653, 8.795526], [0.500201, 2.021048, 10.591053], [4.000819, 1.154884, 7.0], [2.500611, 2.59849, 8.795526], [4.000819, 1.154884, 10.591053], [7.501438, 0.288721, 7.0], [6.001229, 1.732327, 8.795526], [7.501438, 0.288721, 10.591053], [4.501416, 10.68268, 7.0], [9.501847, 0.866163, 8.795526], [4.501416, 10.68268, 10.591053], [-5.000431, 9.816517, 7.0], [0.0, 0.0, 8.795526], [-5.000431, 9.816517, 10.591053], [3.559865, 3.922826, 17.347224], [3.556182, 5.79733, 15.683639], [3.559865, 3.922826, 14.020053], [5.185025, 1.107795, 17.347224], [5.181342, 2.982299, 15.683639], [5.185025, 1.107795, 14.020053], [0.310923, 3.923793, 17.344759], [3.565796, 0.17299, 15.683639], [0.310923, 3.923793, 14.022518], [1.936083, 1.108762, 17.344759], [1.940636, 2.988021, 15.683639], [1.936083, 1.108762, 14.022518], [0.309545, 9.552887, 17.347224], [0.305863, 11.427391, 15.683639], [0.309545, 9.552887, 14.020053], [1.934705, 6.737857, 17.347224], [1.931023, 8.612361, 15.683639], [1.934705, 6.737857, 14.020053], [-2.939397, 9.553854, 17.344759], [0.315476, 5.803052, 15.683639], [-2.939397, 9.553854, 14.022518], [-1.314237, 6.738823, 17.344759], [-1.309684, 8.618082, 15.683639], [-1.314237, 6.738823, 14.022518], [10.061097, 3.922826, 17.347224], [10.057415, 5.79733, 15.683639], [10.061097, 3.922826, 14.020053], [11.686257, 1.107795, 17.347224], [11.682575, 2.982299, 15.683639], [11.686257, 1.107795, 14.020053], [6.812155, 3.923793, 17.344759], [10.067028, 0.17299, 15.683639], [6.812155, 3.923793, 14.022518], [8.437315, 1.108762, 17.344759], [8.441868, 2.988021, 15.683639], [8.437315, 1.108762, 14.022518], [6.810778, 9.552887, 17.347224], [6.807095, 11.427391, 15.683639], [6.810778, 9.552887, 14.020053], [8.435938, 6.737857, 17.347224], [8.432255, 8.612361, 15.683639], [8.435938, 6.737857, 14.020053], [3.561836, 9.553854, 17.344759], [6.816709, 5.803052, 15.683639], [3.561836, 9.553854, 14.022518], [5.186996, 6.738823, 17.344759], [5.191549, 8.618082, 15.683639], [5.186996, 6.738823, 14.022518]]}, "relaxed": {"symbols": ["Te", "Mo", "Te", "Te", "Mo", "Te", "Te", "Mo", "Te", "Te", "Mo", "Te", "Te", "Mo", "Te", "Te", "Mo", "Te", "Te", "Mo", "Te", "Te", "Mo", "Te", "Te", "Mo", "Te", "Te", "Mo", "Te", "Te", "Mo", "Te", "Te", "Mo", "Te", "Te", "Mo", "Te", "Se", "Mo", "Se", "Se", "Mo", "Se", "Se", "W", "Se", "Se", "W", "Se", "Se", "Mo", "Se", "Se", "Mo", "Se", "Se", "W", "Se", "Se", "W", "Se", "Se", "Mo", "Se", "Se", "Mo", "Se", "Se", "W", "Se", "Se", "W", "Se", "Se", "Mo", "Se", "Se", "Mo", "Se", "Se", "W", "Se", "Se", "W", "Se"], "cell": [[13.002465, 0.0, 0.0], [-6.500639, 11.260123, 0.0], [0.0, 0.0, 24.644347]], "positions": [[-1.499695, 8.950313, 7.000587], [-2.999315, 10.393117, 8.774478], [-1.497422, 8.949519, 10.55317], [2.000972, 8.084309, 7.00051], [0.500247, 9.527571, 8.773769], [2.000179, 8.087656, 10.551931], [5.501415, 7.218538, 7.0002], [4.000723, 8.663423, 8.774107], [5.503583, 7.222178, 10.544564], [9.002496, 6.35174, 7.000467], [7.503531, 7.795965, 8.773597], [9.006836, 6.349151, 10.545472], [-0.499648, 5.485561, 7.000735], [-1.99806, 6.929304, 8.773874], [-0.498836, 5.486271, 10.551781], [3.000677, 4.619777, 7.000708], [1.500087, 6.064912, 8.774083], [2.997761, 4.624403, 10.547534], [6.501368, 3.753358, 7.0], [5.000545, 5.198076, 8.773203], [6.498505, 3.751452, 10.542593], [10.002597, 2.887108, 7.000603], [8.5024, 4.329444, 8.773366], [10.001535, 2.882719, 10.548887], [0.500197, 2.020952, 7.00117], [-0.999464, 3.464466, 8.775522], [0.499823, 2.021689, 10.552008], [4.000419, 1.154599, 7.000554], [2.499793, 2.598722, 8.775059], [3.997943, 1.154045, 10.550306], [7.501341, 0.288586, 7.000653], [5.999687, 1.730834, 8.773557], [7.497786, 0.285683, 10.550967], [4.501736, 10.682937, 7.000968], [9.501055, 0.86518, 8.774679], [4.501617, 10.683225, 10.551753], [-5.000416, 9.816714, 7.000804], [0.000407, 0.000203, 8.775967], [-4.996002, 9.816562, 10.549967], [3.560648, 3.923049, 17.643436], [3.555258, 5.795534, 15.960849], [3.564629, 3.920657, 14.276321], [5.187025, 1.107829, 17.642735], [5.182973, 2.981561, 15.961595], [5.191629, 1.108762, 14.272321], [0.309272, 3.922905, 17.639503], [3.56678, 0.17335, 15.956747], [0.309431, 3.923081, 14.272343], [1.93467, 1.107576, 17.639158], [1.939942, 2.986432, 15.957672], [1.936246, 1.106964, 14.272766], [0.310876, 9.553728, 17.6413], [6.808699, 0.167152, 15.957728], [0.311526, 9.553463, 14.266638], [1.935383, 6.738512, 17.642293], [1.930585, 8.611327, 15.956869], [1.935384, 6.735128, 14.270286], [-2.940727, 9.553526, 17.639573], [0.314208, 5.802625, 15.956842], [-2.94187, 9.55439, 14.271965], [-1.315541, 6.738556, 17.639197], [-1.31057, 8.618718, 15.956371], [-1.318079, 6.740394, 14.272227], [10.063134, 3.924257, 17.643116], [-2.945423, 5.799589, 15.959916], [10.061761, 3.928827, 14.274841], [11.687937, 1.108682, 17.641871], [-1.319586, 2.983045, 15.957307], [11.687351, 1.108988, 14.269486], [6.811045, 3.922553, 17.642629], [10.067812, 0.17209, 15.956836], [6.813018, 3.92433, 14.284222], [8.436574, 1.107287, 17.639831], [8.443327, 2.98803, 15.96079], [8.438668, 1.109666, 14.274997], [6.8115, 9.554536, 17.642631], [0.305201, 0.167754, 15.957031], [6.808523, 9.552613, 14.273073], [8.437582, 6.739606, 17.644347], [-4.571119, 8.614493, 15.959548], [8.433897, 6.741672, 14.278234], [3.559719, 9.552907, 17.639771], [6.816154, 5.80344, 15.963349], [3.558599, 9.549689, 14.272518], [5.184718, 6.737961, 17.641727], [5.189606, 8.616717, 15.959253], [5.183259, 6.733939, 14.282467]]}}, "notes_on_the_results": {"warnings": ["One barrier is too near zero for this method to settle the type of alignment."]}, "run_times": ["r²SCAN+rVV10 relaxation of a free sheet in VASP, on 9×9 k-points (3 atoms): 271 s on 16 vCPUs (Intel Xeon).", "r²SCAN and HSE06 bands of a free sheet in VASP, on 18×18 k-points (3 atoms): 262 s on 16 vCPUs (Intel Xeon).", "r²SCAN bands of a free sheet with spin–orbit coupling in VASP, on 36×36 k-points (3 atoms): 440 s on 16 vCPUs (Intel Xeon).", "r²SCAN+rVV10 relaxation of a free sheet in VASP, on 5×5 k-points (12 atoms): 2,702 s on 16 vCPUs (Intel Xeon).", "r²SCAN and HSE06 bands of a free sheet in VASP, on 6×6 k-points (12 atoms): 463 s on 60 vCPUs (Intel Xeon).", "r²SCAN bands of a free sheet with spin–orbit coupling in VASP, on 6×6 k-points (12 atoms): 241 s on 60 vCPUs (Intel Xeon).", "r²SCAN+rVV10 search for the stack's spacing in VASP, on 2×2 k-points (87 atoms): 3,592 s on 60 vCPUs (AMD EPYC).", "r²SCAN+rVV10 relaxation of the stack in VASP, on 2×2 k-points (87 atoms): 1,536 s on 60 vCPUs (Intel Xeon).", "r²SCAN+rVV10 energy and dipole of the stack in VASP, on 2×2 k-points (87 atoms): 634 s on 60 vCPUs (Intel Xeon).", "r²SCAN+rVV10 energy and dipole of the stack's lower sheet in VASP, on 2×2 k-points (39 atoms): 4,751 s on 60 vCPUs (AMD EPYC).", "r²SCAN+rVV10 energy and dipole of the stack's upper sheet in VASP, on 2×2 k-points (48 atoms): 709 s on 60 vCPUs (AMD EPYC)."]}